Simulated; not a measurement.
{"formula": "LuPbH", "space_group": "P-6m2", "property": "electric field gradients and quadrupole couplings", "method": {"name": "r²SCAN", "program": "dft", "known_error": "In our tests on 74 crystals, 83 quadrupole couplings of various elements lay typically 10% from the measured ones, and within 25% four times in five, though small ones can be far off."}, "notes": ["The gradients are for atoms at rest. Vzz is the tensor's principal value of largest size. A coupling is the size of eQVzz/h, for the isotope's tabulated quadrupole moment Q (Stone, IAEA, INDC(NDS)-0833, 2021).", "Spin–orbit coupling is left out, which can move the gradients at and beside Lu and Pb. In our tests it moved some heavy elements' by next to nothing, and Bi's in Bi₂Se₃ by over half.", "We haven't compared a gradient at Pb with measurement, so the known error doesn't cover it.", "Our tests had no ²H."], "caution": "Some of these results are doubtful; see the notes after them.", "structure": {"cell": {"a": 3.576, "c": 5.066}, "sites": [["Lu", "1a", 0, 0, 0], ["Pb", "1d", "1/3", "2/3", 0.5], ["H", "1e", "2/3", "1/3", 0]], "relaxed_in": "r²SCAN", "starting_structure": "a calculated one from the Open Quantum Materials Database"}, "values": {"sites": {"Lu": {"Vzz_1e21_V_per_m2": 16.5, "asymmetry": 0.0, "isotope": "175Lu", "quadrupole_coupling_size_MHz": 1391, "highest_NQR_line_MHz": 298}, "Pb": {"Vzz_1e21_V_per_m2": -72.6, "asymmetry": 0.0}, "H": {"Vzz_1e21_V_per_m2": -0.72, "asymmetry": 0.0, "Vzz_axis": "along c", "isotope": "2H", "quadrupole_coupling_size_MHz": 0.05, "highest_NQR_line_MHz": 0.037}}}, "ground_state": {"method": "r²SCAN", "program": "dft", "energy_above_hull_meV_per_atom": 0, "magnetic_order": "none"}, "notes_on_the_results": {"notes": ["At Lu and Pb, a coarser mesh of k-points may change the gradient by up to a quarter, or by 0.04 × 10²¹ V/m² where it is small."]}, "run_times": {"this_property": ["r²SCAN single point with electric field gradients (3 atoms, 21,142 k-points): 21 s on 16 vCPUs (Intel Xeon).", "r²SCAN single point with electric field gradients (3 atoms, 8,464 k-points): 43 s on 4 vCPUs (Intel Xeon).", "Together these used 8.5 vCPU-minutes."]}}